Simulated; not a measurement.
{"material": "amorphous Al₄₄Hf₂₅Y₁₇Ti₁₄ oxide", "family": "amorphous high-κ oxides", "design": {"base": "Al", "second": "Hf", "second_percent": 25, "third": "Ti", "third_percent": 14, "fourth": "Y", "fourth_percent": 17, "nitrogen": 0}, "nominal_atomic_percent": {"Al": 16.33, "Hf": 9.28, "O": 62.89, "Ti": 5.19, "Y": 6.31}, "method": "One cell of this glass, which learned potentials quenched from the melt and DFT then relaxed. One cell's values scatter about the glass's. Springs kept the hot anions from pairing. So fast a quench leaves more disorder than a real glass has, and the composition may really crystallise or unmix. VASP then calculated the cells in r²SCAN+rVV10 at one k-point, without spin. A cell counts as relaxed if no force is over 0.15 eV/Å. A learned potential proposes how the ions follow a strain or a field, and directions in which it slides are pinned. That can leave one cell's modulus a fifth too high. The moduli are Voigt's averages, an upper bound. Neighbours are counted within 1.32 times the cation's usual distance to its three nearest anions, and their means are over the cations. The mean bond length averages each kind of bond's median. The formation energy is from the elements' crystals and molecules, whose runs had their own cutoff and k-meshes, with no correction. The electrons' responses are plain r²SCAN's. The spectrum is of independent electrons on a finer mesh, with the empty bands raised by HSE06's shift. Tauc's line is fitted where α is 30,000 to 200,000 per cm, and no gap is given where it ends well below the cells' lowest transitions. The index is at 633 nm, from ε∞ in a finite field, with that spectrum's dispersion.", "check_against_measurements": {"summary": "Against measurements on dense films and bulk glasses of oxides and oxynitrides, this method's mean error, and its root-mean-square error in a change, were: density 1% low and 5% (45 cases); Young's modulus 18% low and 21% (29 cases); index 1% high and 3% (34 cases); dielectric constant κ 3% low and 37% (76 cases); Tauc gap 13% low and 23% (31 cases, and 1 with no value). Over amorphous materials of all sorts, they were 1% high and 2% for 50 bond lengths, and 1% high and 13% for 53 coordination numbers. No formation energy or thermal conductivity was compared.", "properties": {"density": {"bar": "met", "least_change_taken_as_resolved": "12%"}, "Young's modulus": {"bar": "missed, with an error in a change of 21% (23% among films), against a bar of 11% and 64% for predicting no change", "least_change_taken_as_resolved": "26%"}, "refractive index": {"bar": "missed, with an error in a change of 4.1% among films, against a bar of 3.5% and 19% for predicting no change", "least_change_taken_as_resolved": "7%"}, "dielectric constant κ": {"bar": "missed, with an error in a change of 37% (45% among films), against a bar of 15% and 90% for predicting no change", "least_change_taken_as_resolved": "57%"}, "Tauc gap": {"bar": "missed, with an error in a change of 23%, against a bar of 9% and 39% for predicting no change", "least_change_taken_as_resolved": "26%"}, "mean bond length": {"bar": "missed, with an error in a change of 2.7% among films, against a bar of 2% and 22% for predicting no change", "least_change_taken_as_resolved": "4%"}, "mean coordination number": {"bar": "missed, with an error in a change of 13% (15% among films), against a bar of 10% and 69% for predicting no change", "least_change_taken_as_resolved": "17%"}}}, "atoms_in_the_cell": {"Al": 16, "Hf": 9, "O": 61, "Ti": 5, "Y": 6}, "density_g_per_cm3": 5.624, "youngs_modulus_gpa": 144.141, "mean_coordination": 5.611, "mean_bond_length_angstrom": 2.019, "formation_energy_ev_per_atom": -3.482, "static_dielectric_constant": 16.375, "refractive_index": 1.965, "tauc_gap_ev": 4.399, "bulk_modulus_gpa": 128.444, "shear_modulus_gpa": 54.891, "electronic_dielectric_constant": 3.753, "hse06_gap_between_levels_at_gamma_ev": 3.922, "failures": [], "structure_from_the_learned_potential": {"cubic_cell_side_angstrom": 10.39, "positions_angstrom": {"Al": [[0.885, 7.493, 2.92], [7.678, 4.153, 3.899], [8.88, 5.569, 8.878], [3.443, 7.275, 7.663], [4.855, 3.986, 4.245], [8.494, 7.834, 10.19], [2.394, 0.268, 1.666], [4.153, 8.268, 0.329], [9.266, 5.753, 1.497], [8.938, 1.157, 4.892], [6.593, 0.056, 0.082], [0.192, 9.55, 4.567], [5.316, 7.17, 5.079], [3.033, 8.828, 3.777], [0.882, 6.562, 8.087], [5.407, 5.157, 1.514]], "Hf": [[2.104, 5.268, 0.639], [6.255, 4.52, 7.105], [2.256, 5.363, 5.047], [6.523, 8.072, 2.362], [5.452, 0.727, 2.606], [9.302, 0.358, 1.454], [4.256, 10.228, 7.833], [1.155, 8.607, 10.295], [10.343, 3.074, 3.241]], "O": [[3.088, 3.504, 9.936], [0.29, 9.877, 8.772], [3.725, 4.713, 1.814], [5.314, 9.435, 1.114], [6.544, 0.523, 4.342], [6.173, 4.693, 3.109], [9.743, 0.303, 3.421], [8.081, 7.059, 1.428], [4.428, 8.177, 6.455], [10.257, 2.155, 8.372], [0.509, 6.433, 1.593], [8.222, 0.895, 10.008], [2.281, 7.042, 3.872], [5.77, 3.225, 5.611], [10.08, 7.906, 4.121], [7.888, 4.08, 8.235], [4.408, 5.587, 4.959], [6.201, 1.672, 0.947], [7.412, 9.971, 1.972], [8.0, 1.721, 6.42], [5.896, 4.024, 0.244], [9.283, 4.791, 0.036], [4.472, 8.365, 8.933], [6.306, 10.215, 7.217], [1.722, 1.698, 3.03], [9.583, 10.171, 5.837], [8.407, 8.235, 7.121], [9.678, 8.922, 0.691], [3.576, 1.689, 1.129], [6.422, 6.384, 6.416], [10.058, 7.113, 9.409], [9.88, 5.664, 7.365], [5.351, 6.891, 1.153], [4.368, 5.701, 7.965], [8.357, 2.548, 3.913], [4.812, 2.518, 3.179], [2.743, 7.149, 0.522], [6.977, 7.4, 4.183], [1.915, 9.72, 4.93], [1.585, 9.013, 2.332], [2.29, 3.635, 6.753], [2.523, 0.895, 7.936], [2.097, 6.394, 6.71], [3.039, 3.559, 4.305], [4.72, 8.173, 3.68], [7.982, 4.658, 5.566], [4.916, 3.227, 8.243], [4.33, 0.912, 6.084], [3.633, 10.35, 2.995], [2.897, 9.641, 0.186], [1.7, 5.255, 9.043], [7.329, 9.051, 9.628], [9.403, 2.374, 1.537], [0.44, 4.657, 4.676], [0.903, 0.647, 0.603], [1.354, 3.925, 1.958], [5.199, 0.802, 9.329], [0.143, 2.129, 5.155], [8.958, 4.761, 2.856], [1.965, 7.945, 8.487], [7.521, 6.557, 9.249]], "Ti": [[4.771, 2.55, 10.103], [3.191, 4.237, 8.186], [1.063, 1.057, 9.084], [6.184, 1.232, 5.92], [2.986, 2.934, 2.428]], "Y": [[9.69, 3.54, 6.639], [8.669, 10.312, 7.817], [7.988, 3.012, 10.379], [6.442, 7.903, 7.943], [8.654, 6.86, 5.544], [2.324, 1.586, 5.45]]}}, "structure_relaxed_by_dft": {"cubic_cell_side_angstrom": 10.379, "positions_angstrom": {"Al": [[0.893, 7.486, 2.916], [7.669, 4.158, 3.892], [8.88, 5.557, 8.867], [3.434, 7.272, 7.648], [4.849, 3.971, 4.244], [8.491, 7.825, 10.178], [2.385, 0.275, 1.671], [4.148, 8.253, 0.334], [9.263, 5.743, 1.497], [8.9, 1.151, 4.883], [6.57, 0.055, 0.075], [0.185, 9.549, 4.554], [5.318, 7.161, 5.071], [3.037, 8.824, 3.782], [0.88, 6.567, 8.068], [5.39, 5.152, 1.516]], "Hf": [[2.083, 5.253, 0.629], [6.255, 4.514, 7.094], [2.254, 5.353, 5.042], [6.522, 8.061, 2.36], [5.449, 0.715, 2.608], [9.281, 0.358, 1.436], [4.24, 10.199, 7.822], [1.162, 8.599, 10.278], [10.332, 3.053, 3.232]], "O": [[3.08, 3.497, 9.921], [0.296, 9.889, 8.762], [3.705, 4.708, 1.801], [5.305, 9.425, 1.117], [6.553, 0.522, 4.351], [6.158, 4.685, 3.104], [9.729, 0.318, 3.408], [8.081, 7.051, 1.429], [4.419, 8.178, 6.44], [10.257, 2.172, 8.375], [0.516, 6.419, 1.597], [8.205, 0.892, 10.002], [2.291, 7.04, 3.868], [5.749, 3.217, 5.612], [10.071, 7.901, 4.113], [7.882, 4.078, 8.231], [4.398, 5.578, 4.946], [6.194, 1.663, 0.948], [7.406, 9.952, 1.984], [7.99, 1.729, 6.422], [5.883, 4.015, 0.258], [9.299, 4.781, 0.035], [4.463, 8.349, 8.925], [6.294, 10.208, 7.226], [1.716, 1.686, 3.005], [9.546, 10.15, 5.817], [8.412, 8.219, 7.134], [9.673, 8.907, 0.689], [3.58, 1.679, 1.13], [6.41, 6.382, 6.41], [10.057, 7.108, 9.398], [9.873, 5.657, 7.354], [5.338, 6.887, 1.154], [4.357, 5.695, 7.944], [8.343, 2.551, 3.909], [4.808, 2.513, 3.17], [2.741, 7.129, 0.518], [6.975, 7.365, 4.175], [1.906, 9.715, 4.931], [1.587, 9.007, 2.33], [2.295, 3.656, 6.722], [2.526, 0.913, 7.931], [2.084, 6.415, 6.685], [3.034, 3.549, 4.291], [4.728, 8.181, 3.68], [7.96, 4.645, 5.566], [4.927, 3.221, 8.238], [4.326, 0.905, 6.08], [3.625, 10.352, 3.007], [2.898, 9.634, 0.19], [1.71, 5.262, 9.016], [7.32, 9.043, 9.627], [9.389, 2.373, 1.527], [0.438, 4.644, 4.669], [0.899, 0.642, 0.608], [1.346, 3.91, 1.952], [5.178, 0.788, 9.328], [0.141, 2.11, 5.151], [8.951, 4.757, 2.855], [1.965, 7.952, 8.472], [7.521, 6.544, 9.245]], "Ti": [[4.763, 2.538, 10.092], [3.194, 4.233, 8.173], [1.072, 1.073, 9.089], [6.175, 1.23, 5.929], [2.984, 2.931, 2.425]], "Y": [[9.676, 3.533, 6.625], [8.661, 10.3, 7.811], [7.974, 3.017, 10.362], [6.439, 7.892, 7.943], [8.656, 6.851, 5.542], [2.321, 1.583, 5.446]]}}, "run_times": ["melt and quench on the learned potential PET-MAD-S 1.6 (with VASP's single points, to correct its pressure), 6 runs (97 atoms): 4,482 to 5,100 s each on 4 vCPUs (Intel Xeon).", "r²SCAN+rVV10 relaxation in VASP, 6 runs (97 atoms): 305 to 588 s each on 16 vCPUs (AMD EPYC, Intel Xeon).", "r²SCAN response to a field in VASP, 4 runs (97 atoms): 930 to 1,749 s each on 16 vCPUs (AMD EPYC, Intel Xeon).", "r²SCAN+rVV10 force constants in VASP, 4 runs (97 atoms): 442 to 838 s each on 16 vCPUs (AMD EPYC, Intel Xeon).", "r²SCAN+rVV10 elastic constants in VASP, 6 runs (97 atoms): 875 to 2,171 s each on 16 vCPUs (AMD EPYC, Intel Xeon).", "HSE06 levels in VASP, 4 runs (97 atoms): 175 to 341 s each on 16 vCPUs (AMD EPYC, Intel Xeon).", "r²SCAN optical spectrum in VASP, 4 runs (97 atoms): 626 to 1,189 s each on 16 vCPUs (AMD EPYC)."]}